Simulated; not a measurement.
{"formula": "K6Na15Tl18H", "space_group": "Pm-3", "property": "band gap under pressure", "method": {"name": "r²SCAN, from cells of slightly less and more volume with the shape and atoms relaxed, at 0 K", "program": "dft", "known_error": "In our tests of r²SCAN on nine mostly stiff crystals without moments, the gap's dE/d ln V was on average 1.0 eV from the measured one and its dE/dP 7 meV per GPa, though a soft crystal's error per GPa can be many times that."}, "notes": ["The remaining notes are on the crystal's structure and ground state.", "With spin–orbit coupling a gap in r²SCAN is usually too narrow, so it needn't be nearer the real one than the gap without."], "caution": "Some of these results are doubtful; see the notes after them.", "values": {"gap_slope_with_pressure_meV_per_GPa": -16.6, "gap_slope_with_log_volume_eV": 0.3, "least_direct_gap_slope_with_log_volume_eV": -0.32, "hydrostatic_bulk_modulus_GPa": 17.9}, "structure": {"cell": {"a": 10.663}, "sites": [["K", "6f", 0.1855, 0, 0.5], ["Na", "1a", 0, 0, 0], ["Na", "6g", 0.3273, 0.5, 0], ["Na", "8i", 0.2796, 0.2796, 0.2796], ["Tl", "6h", 0.2748, 0.5, 0.5], ["Tl", "12j", 0, 0.1552, 0.2533], ["H", "1b", 0.5, 0.5, 0.5]], "relaxed_in": "r²SCAN", "starting_structure": "a calculated one from the Materials Project"}, "ground_state": {"method": "r²SCAN", "program": "dft", "energy_above_hull_meV_per_atom": 33, "band_gap_eV": 0.15, "band_gap_with_spin_orbit_eV": 0.0, "magnetic_order": "none"}, "notes_on_the_results": {"notes": ["With 1% less and more volume (steps of 0.01 in ln V), and the shape and atoms relaxed, the pressure changes by +0.18 and −0.17 GPa, which is a bulk modulus of 17.9 GPa.", "The r²SCAN gap changes by −3 meV when squeezed and by +3 meV when stretched, so dE/d ln V is 0.30 eV and dE/dP is −16.6 meV per GPa.", "The least direct gap changes by +3 meV when squeezed and by −3 meV when stretched, so its dE/d ln V is −0.32 eV and its dE/dP is 17.7 meV per GPa.", "A slope of under 1 eV in the volume is within the method's error, so even its sign is unsure.", "Spin–orbit coupling closes the gap in r²SCAN, so these values, which leave it out, may be far off.", "The remaining notes are on the crystal's structure and ground state.", "In r²SCAN, a gap as narrow as this crystal's is often half the real one, or less.", "Spin–orbit coupling takes the ground state's density of states at the Fermi level from 0.00 to 0.06 per eV per atom."]}, "run_times": {"this_property": ["r²SCAN relaxation in a fixed cell, 3 runs (40 atoms, 32 k-points): from 40 s (2 steps) to 83 s (3 steps) on 16 vCPUs (Intel Xeon), summing to 3.4 min.", "r²SCAN single point with band energies, 3 runs (40 atoms, 3×3×3 k-mesh, bands at 33 k-points): 24 to 45 s each on 16 vCPUs, summing to 1.9 min.", "Together these used 85 vCPU-minutes."]}}